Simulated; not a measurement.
{"material": "amorphous Si₅₅Al₃₁Zr₉B₅ oxynitride with 46% N", "family": "silicate glasses and oxynitrides", "design": {"base": "Si", "second": "Al", "second_percent": 31, "third": "Zr", "third_percent": 9, "fourth": "B", "fourth_percent": 5, "nitrogen": 46}, "nominal_atomic_percent": {"Al": 12.5, "B": 2.02, "N": 27.45, "O": 32.22, "Si": 22.18, "Zr": 3.63}, "method": "One cell of this glass, which learned potentials quenched from the melt and DFT then relaxed. One cell's values scatter about the glass's. Springs kept the hot anions from pairing. So fast a quench leaves more disorder than a real glass has, and the composition may really crystallise or unmix. VASP then calculated the cells in r²SCAN+rVV10 at one k-point, without spin. A cell counts as relaxed if no force is over 0.15 eV/Å. A learned potential proposes how the ions follow a strain or a field, and directions in which it slides are pinned. That can leave one cell's modulus a fifth too high. The moduli are Voigt's averages, an upper bound. Neighbours are counted within 1.32 times the cation's usual distance to its three nearest anions, and their means are over the cations. The mean bond length averages each kind of bond's median. The formation energy is from the elements' crystals and molecules, whose runs had their own cutoff and k-meshes, with no correction. The electrons' responses are plain r²SCAN's. The spectrum is of independent electrons on a finer mesh, with the empty bands raised by HSE06's shift. Tauc's line is fitted where α is 30,000 to 200,000 per cm, and no gap is given where it ends well below the cells' lowest transitions. The index is at 633 nm, from ε∞ in a finite field, with that spectrum's dispersion.", "check_against_measurements": {"summary": "Against measurements on dense films and bulk glasses of oxides and oxynitrides, this method's mean error, and its root-mean-square error in a change, were: density 1% low and 5% (45 cases); Young's modulus 18% low and 21% (29 cases); index 1% high and 3% (34 cases); dielectric constant κ 3% low and 37% (76 cases); Tauc gap 13% low and 23% (31 cases, and 1 with no value). Over amorphous materials of all sorts, they were 1% high and 2% for 50 bond lengths, and 1% high and 13% for 53 coordination numbers. No formation energy or thermal conductivity was compared.", "properties": {"density": {"bar": "met", "least_change_taken_as_resolved": "12%"}, "Young's modulus": {"bar": "missed, with an error in a change of 21% (23% among films), against a bar of 11% and 64% for predicting no change", "least_change_taken_as_resolved": "26%"}, "refractive index": {"bar": "missed, with an error in a change of 4.1% among films, against a bar of 3.5% and 19% for predicting no change", "least_change_taken_as_resolved": "7%"}, "dielectric constant κ": {"bar": "missed, with an error in a change of 37% (45% among films), against a bar of 15% and 90% for predicting no change", "least_change_taken_as_resolved": "45%"}, "Tauc gap": {"bar": "missed, with an error in a change of 23%, against a bar of 9% and 39% for predicting no change", "least_change_taken_as_resolved": "26%"}, "mean bond length": {"bar": "missed, with an error in a change of 2.7% among films, against a bar of 2% and 22% for predicting no change", "least_change_taken_as_resolved": "4%"}, "mean coordination number": {"bar": "missed, with an error in a change of 13% (15% among films), against a bar of 10% and 69% for predicting no change", "least_change_taken_as_resolved": "17%"}}}, "caution": "Some of these results are doubtful; see the notes after them.", "atoms_in_the_cell": {"Al": 13, "B": 2, "N": 29, "O": 33, "Si": 23, "Zr": 4}, "density_g_per_cm3": 3.153, "youngs_modulus_gpa": 155.694, "mean_coordination": 4.238, "mean_bond_length_angstrom": 1.795, "formation_energy_ev_per_atom": -2.133, "static_dielectric_constant": 8.724, "refractive_index": 1.875, "tauc_gap_ev": 3.625, "bulk_modulus_gpa": 108.5, "shear_modulus_gpa": 61.742, "electronic_dielectric_constant": 3.416, "hse06_gap_between_levels_at_gamma_ev": 3.537, "failures": [], "structure_from_the_learned_potential": {"cubic_cell_side_angstrom": 10.7, "positions_angstrom": {"Al": [[0.085, 6.164, 9.327], [1.067, 2.452, 3.944], [2.735, 0.742, 2.035], [5.025, 5.196, 6.236], [2.894, 0.092, 5.011], [10.593, 4.924, 4.388], [7.556, 7.316, 9.285], [4.474, 2.663, 4.766], [8.282, 1.069, 3.637], [8.111, 5.681, 2.362], [0.944, 9.431, 2.379], [6.298, 9.97, 3.762], [8.87, 2.898, 7.915]], "B": [[5.365, 7.648, 5.352], [0.243, 10.625, 4.606]], "N": [[8.473, 4.187, 1.35], [9.269, 1.406, 2.082], [4.289, 1.093, 1.199], [0.007, 3.798, 2.915], [5.603, 9.647, 10.078], [2.705, 3.123, 7.685], [2.67, 1.964, 4.947], [10.663, 6.017, 7.471], [2.112, 2.0, 10.183], [7.747, 10.659, 0.256], [7.721, 7.892, 0.318], [8.224, 2.866, 4.011], [4.92, 1.812, 9.181], [10.164, 8.72, 6.419], [5.306, 4.32, 7.804], [8.662, 0.904, 7.836], [0.255, 6.636, 4.84], [4.552, 7.084, 6.226], [0.779, 10.477, 8.354], [3.035, 10.396, 9.85], [1.151, 4.495, 9.835], [5.024, 1.973, 6.426], [8.572, 4.2, 6.605], [1.882, 8.117, 6.82], [2.455, 5.56, 1.206], [6.128, 8.144, 4.378], [3.708, 9.949, 6.491], [10.665, 2.545, 8.24], [10.369, 0.714, 10.29]], "O": [[6.505, 2.459, 0.862], [0.979, 3.807, 5.333], [2.417, 10.328, 3.363], [9.096, 7.214, 2.483], [6.039, 6.722, 8.759], [5.095, 2.768, 3.184], [4.087, 7.189, 2.84], [6.365, 4.786, 10.399], [8.638, 5.959, 8.826], [8.035, 8.784, 8.445], [1.975, 2.277, 2.389], [6.648, 0.73, 2.783], [3.917, 8.171, 8.589], [6.489, 6.216, 2.405], [6.312, 10.387, 7.178], [3.914, 5.372, 9.709], [3.658, 8.005, 0.492], [3.685, 4.247, 5.441], [1.188, 10.477, 5.637], [6.282, 4.679, 5.11], [7.914, 2.854, 9.473], [8.698, 5.356, 4.112], [10.186, 6.92, 0.108], [9.897, 9.401, 1.343], [5.023, 0.145, 4.644], [10.564, 9.546, 3.843], [7.928, 10.253, 4.618], [1.49, 10.553, 1.109], [6.1, 8.975, 2.104], [10.541, 1.185, 4.392], [1.58, 7.868, 2.22], [8.296, 6.904, 6.207], [1.692, 6.947, 9.497]], "Si": [[7.37, 3.617, 0.139], [0.909, 9.527, 6.992], [4.019, 9.026, 9.947], [9.157, 3.07, 2.497], [2.404, 3.3, 6.022], [9.272, 7.885, 0.957], [8.972, 5.774, 7.219], [10.224, 0.929, 8.613], [5.602, 1.799, 2.017], [9.307, 0.297, 0.808], [2.432, 5.705, 10.153], [3.551, 8.342, 7.056], [2.905, 7.166, 1.696], [5.434, 5.308, 9.165], [6.773, 9.29, 0.52], [4.518, 2.807, 7.844], [1.391, 0.256, 10.11], [1.459, 3.049, 8.895], [5.664, 7.487, 2.821], [3.751, 1.211, 10.251], [5.058, 0.277, 6.335], [7.815, 4.165, 5.041], [0.537, 7.176, 6.435]], "Zr": [[9.307, 7.722, 4.582], [8.312, 9.791, 6.897], [6.73, 0.635, 9.242], [1.361, 3.822, 1.194]]}}, "structure_relaxed_by_dft": {"cubic_cell_side_angstrom": 10.687, "positions_angstrom": {"Al": [[0.063, 6.159, 9.311], [1.05, 2.446, 3.938], [2.742, 0.724, 2.044], [5.014, 5.19, 6.214], [2.902, 0.08, 5.007], [10.579, 4.93, 4.356], [7.559, 7.306, 9.279], [4.459, 2.663, 4.757], [8.311, 1.056, 3.656], [8.082, 5.69, 2.347], [0.935, 9.416, 2.372], [6.301, 9.959, 3.762], [8.858, 2.897, 7.902]], "B": [[5.362, 7.641, 5.349], [0.241, 10.596, 4.613]], "N": [[8.453, 4.191, 1.338], [9.272, 1.409, 2.086], [4.289, 1.092, 1.2], [0.019, 3.797, 2.888], [5.599, 9.648, 10.06], [2.702, 3.119, 7.674], [2.656, 1.955, 4.946], [10.65, 6.008, 7.455], [2.113, 1.999, 10.169], [7.741, 10.643, 0.26], [7.696, 7.873, 0.33], [8.229, 2.861, 4.008], [4.918, 1.8, 9.155], [10.159, 8.715, 6.409], [5.3, 4.32, 7.786], [8.65, 0.911, 7.842], [0.263, 6.641, 4.806], [4.535, 7.069, 6.208], [0.791, 10.471, 8.349], [3.034, 10.377, 9.849], [1.144, 4.496, 9.825], [5.021, 1.97, 6.41], [8.553, 4.195, 6.596], [1.882, 8.097, 6.813], [2.462, 5.551, 1.204], [6.131, 8.132, 4.378], [3.706, 9.936, 6.5], [10.653, 2.553, 8.227], [10.361, 0.709, 10.278]], "O": [[6.5, 2.443, 0.852], [0.964, 3.81, 5.316], [2.418, 10.29, 3.365], [9.074, 7.217, 2.485], [6.043, 6.723, 8.745], [5.082, 2.768, 3.177], [4.059, 7.208, 2.867], [6.322, 4.775, 10.389], [8.636, 5.943, 8.826], [8.06, 8.773, 8.46], [1.975, 2.256, 2.399], [6.66, 0.736, 2.795], [3.913, 8.145, 8.58], [6.454, 6.208, 2.406], [6.318, 10.379, 7.177], [3.887, 5.375, 9.67], [3.675, 7.979, 0.495], [3.669, 4.238, 5.436], [1.196, 10.457, 5.635], [6.274, 4.687, 5.091], [7.896, 2.853, 9.46], [8.692, 5.347, 4.092], [10.153, 6.899, 0.108], [9.877, 9.395, 1.344], [5.007, 0.129, 4.64], [10.551, 9.526, 3.832], [7.939, 10.216, 4.618], [1.487, 10.539, 1.113], [6.084, 8.976, 2.105], [10.508, 1.172, 4.401], [1.556, 7.848, 2.189], [8.284, 6.907, 6.201], [1.665, 6.965, 9.5]], "Si": [[7.348, 3.622, 0.139], [0.915, 9.51, 6.991], [4.022, 9.01, 9.933], [9.142, 3.075, 2.486], [2.382, 3.292, 6.014], [9.253, 7.88, 0.955], [8.96, 5.768, 7.207], [10.217, 0.937, 8.603], [5.605, 1.787, 2.018], [9.298, 0.305, 0.811], [2.414, 5.717, 10.139], [3.544, 8.323, 7.047], [2.902, 7.155, 1.698], [5.415, 5.313, 9.142], [6.76, 9.279, 0.516], [4.512, 2.808, 7.827], [1.396, 0.251, 10.101], [1.458, 3.053, 8.886], [5.645, 7.488, 2.829], [3.757, 1.207, 10.236], [5.06, 0.274, 6.336], [7.807, 4.162, 5.031], [0.54, 7.163, 6.411]], "Zr": [[9.298, 7.723, 4.562], [8.313, 9.772, 6.894], [6.75, 0.662, 9.243], [1.392, 3.797, 1.188]]}}, "notes_on_the_results": {"known_limit": "Over the 6 cells of amorphous Si₅₅Al₃₁Zr₉B₅ oxynitride with 46% N, 2 of the 12 B atoms have only two neighbours. The learned potential's fast quench often leaves such atoms, so boron's coordination here, and the properties that depend on it, needn't be a real glass's."}, "run_times": ["melt and quench on the learned potential PET-MAD-S 1.6 (with VASP's single points, to correct its pressure), 6 runs (99 to 104 atoms): 5,063 to 6,359 s each on 4 vCPUs (AMD EPYC).", "r²SCAN+rVV10 relaxation in VASP, 6 runs (99 to 104 atoms): 227 to 401 s each on 16 vCPUs (AMD EPYC, Intel Xeon).", "r²SCAN response to a field in VASP, 4 runs (99 to 104 atoms): 721 to 1,090 s each on 16 vCPUs (AMD EPYC, Intel Xeon).", "r²SCAN+rVV10 force constants in VASP, 4 runs (99 to 104 atoms): 433 to 646 s each on 16 vCPUs (AMD EPYC).", "r²SCAN+rVV10 elastic constants in VASP, 6 runs (99 to 104 atoms): 557 to 1,049 s each on 16 vCPUs (AMD EPYC, Intel Xeon).", "HSE06 levels in VASP, 4 runs (99 to 104 atoms): 99 to 155 s each on 16 vCPUs (AMD EPYC, Intel Xeon).", "r²SCAN optical spectrum in VASP, 4 runs (99 to 104 atoms): 427 to 530 s each on 16 vCPUs (AMD EPYC, Intel Xeon)."]}